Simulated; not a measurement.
{"formula": "NaLaEuH6", "space_group": "P3", "property": "refractive index and optical absorption", "method": {"name": "r²SCAN by independent particles, moved to HSE06's gap, without excitons, local fields, phonons or spin–orbit coupling", "program": "dft", "known_error": "We have no test on magnets, and in our tests on 54 other crystals with direct gaps over 1.2 eV, it missed the refractive index measured below the gap by 3% on average."}, "notes": ["The onsets share the error of HSE06's gap. In our tests on three rock-salt chalcogenides of divalent europium, HSE06's gap was 1 to 1.5 eV narrower than the measured one, and we have no test on its other compounds.", "Coordinates of k are in the reciprocal axes of the conventional cell.", "The remaining notes are on the crystal's structure and ground state.", "r²SCAN can make the volume of a compound of divalent Eu 5% too small.", "r²SCAN puts europium's filled 4f states too high, so the real gap may be much wider than r²SCAN's.", "r²SCAN can choose the wrong magnetic order, or give one to a crystal that really has none."], "caution": "Some of these results are doubtful; see the notes after them.", "structure": {"cell": {"a": 6.047, "c": 3.799}, "sites": [["Na", "1a", 0, 0, 0], ["La", "1b", "1/3", "2/3", 0.3459], ["Eu", "1c", "2/3", "1/3", 0.8313], ["H", "3d", 0.095, 0.4109, 0.8468], ["H", "3d", 0.3799, 0.2944, 0.331]], "relaxed_in": "r²SCAN", "starting_structure": "a calculated one, made by putting other elements into a structure from the Materials Project or the Crystallography Open Database and relaxing it with the learned potential PET-OMat"}, "values": {"refractive_index_at_long_wavelengths": 2.18, "electronic_permittivity": 4.73, "refractive_index_at_589_nm": 2.46, "refractive_index_at_589_nm_by_polarisation": {"across c": 2.55, "along c": 2.28}, "birefringence_at_long_wavelengths": 0.008, "birefringence_at_589_nm": 0.271, "abbe_number": null, "onset_of_direct_absorption_at_1_per_μm_eV": 1.8, "onset_above_band_gap_eV": 0.02, "onset_of_direct_absorption_at_10_per_μm_eV": 1.95, "direct_absorption_at_589_nm_per_μm": 13, "efficiency_of_an_ideal_solar_cell_0.5_μm_thick_by_direct_absorption_percent": 26.9}, "ground_state": {"method": "r²SCAN", "program": "dft", "energy_above_hull_meV_per_atom": 9, "magnetic_order": "ferromagnetic"}, "notes_on_the_results": {"notes": ["Every transition is moved up by 1.38 eV, which makes the least direct gap 1.78 eV, as in HSE06. That is also its band gap.", "The transition across r²SCAN's least direct gap, at a point near k = (0.67, −0.33, 0.32), is weak: its Kane energy 2|p|²/m is 0.02 eV, as a mean over polarisations (0.03 across c and 0.00 along c). No transition at that point up to 3.0 eV higher has a mean Kane energy of 1 eV.", "Up to 9 eV, the mean ε₂, smoothed by 0.1 eV, has peaks of 3.6 at 2.3 eV and 6.4 at 6.8 eV.", "Light of 589 nm lies above the direct gap, so the index there is the real part of a complex one, which we haven't tested and which can change fast with the wavelength. The mean index doesn't rise from 656 nm to 486, where it is 2.81 and 1.93, so it has no Abbe number.", "Sunlight (AM1.5G) offers 20.1 mA/cm² above the band gap of 1.78 eV, of which a film 500 nm thick on a mirror, with no reflection at its front, absorbs 19.7. With only the radiative loss of a perfect absorber with that gap, a film's efficiency would be 26.9%. That is as uncertain as the absorption near the edge.", "The shift exceeds the gap that it corrects, so the strength of the absorption near the edge is uncertain. Where that absorption is strong, the index is uncertain too, even at long wavelengths. In a magnet one shift for all transitions is crude, and those within an ion's own shell, which colour many such crystals, are missing. r²SCAN misplaces the f levels of La and Eu, so the transitions from or to them are unreliable."]}, "run_times": {"this_property": ["HSE06 single point with band energies (9 atoms, 72 k-points, bands at 3 k-points, spin-polarised): 29 s on 16 vCPUs (Intel Xeon).", "r²SCAN single point with independent-particle optics (9 atoms, 384 k-points, 76 bands, k·p interpolation between the k-points, spin-polarised): 83 s on 4 vCPUs (Intel Xeon).", "r²SCAN single point with independent-particle optics (9 atoms, 384 k-points, 1 k-point for the optics, 35 empty bands, spin-polarised): 89 s on 4 vCPUs (Intel Xeon).", "Together these used 19 vCPU-minutes."]}}